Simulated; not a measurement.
{"formula": "SrCaP2", "space_group": "P-62m", "property": "point defect", "of": {"defect": "Se on P's site", "site": ["P", "4h", "1/3", "2/3", 0.3093]}, "method": {"name": "HSE06 supercell at one k-point, with the atoms held where r²SCAN+rVV10 left them after a search in PBEsol, and corrected for its size", "program": "VASP 6.6.1, with our DFT code for the band gap and the permittivities, and pydefect 0.10.1 for the correction"}, "notes": ["Charges from +1 to −1 were calculated, in a supercell of 48 atoms whose images lie 9.8 Å apart. There, at one mean-value k-point, away from Γ, VASP relaxed eleven defect structures with PBEsol, and then, with r²SCAN+rVV10, the best at each charge that the defect held. A relaxation stops, often at its first step in the second functional, once it is predicted to gain under 4 meV more in the first or 8 meV in the second, and that gain is counted. One that runs out of steps may have up to 50 meV left. The size correction (after Kumagai and Oba) uses a static permittivity of 9.7 to 14.4 by axis. Of two sites it is on the one that is lowest at a charge of +1, by 0.04 eV in PBEsol. Its other charges were started only there, and on another site its levels may differ.", "Only the nearest neighbours are listed, so longer bonds may be left out."], "caution": "The crystal's structure or ground state is in some doubt; see the notes after the results.", "values": {"host_band_gap_eV": 1.14, "stable_charges": [1, 0, -1], "transition_levels": [{"charges": "+1/0", "above_valence_band_eV": 0.23, "below_conduction_band_eV": 0.91}, {"charges": "0/-1", "above_valence_band_eV": 0.49, "below_conduction_band_eV": 0.65}]}, "structure": {"cell": {"a": 7.794, "c": 5.924}, "sites": [["Sr", "3f", 0.3618, 0, 0], ["Ca", "3g", 0.6927, 0, 0.5], ["P", "2e", 0, 0, 0.194], ["P", "4h", "1/3", "2/3", 0.3093]], "relaxed_in": "r²SCAN+rVV10", "starting_structure": "a calculated one, made by putting other elements into a structure from the Materials Project or the Crystallography Open Database and relaxing it with the learned potential PET-OMat"}, "ground_state": {"method": "r²SCAN+rVV10", "program": "our DFT code", "energy_above_hull_meV_per_atom": 0, "magnetic_order": "none"}, "notes_on_the_results": {"notes": ["VASP then ran HSE06 on four of the defect's structures and on the perfect cell, with the atoms held. Those are the states that were stable in r²SCAN or might become so, and the hybrid hasn't tested any other charge. The valence-band top is the perfect cell's highest level, moved by r²SCAN's step from its k-point to the true top, and the gap of 1.1 eV is HSE06's by our DFT code.", "As the Fermi level rises through the gap, the defect's charge goes from +1 to 0, then −1. (+1/0) lies 0.23 eV above the valence-band top and 0.91 eV below the conduction-band bottom. (0/−1) lies 0.49 eV above the valence-band top and 0.65 eV below the conduction-band bottom.", "Counting from the valence-band top, the study from r²SCAN+rVV10's energies, in the same gap, has (+1/0) at 0.10 eV; (0/−1) at 0.47 eV.", "At a charge of +1, it has 1 P at 2.31 Å, where P had 1 P at 2.26 Å. At a charge of 0, with one unpaired electron and 71% of the atoms' spin on one P and one Se, it has 1 P at 2.65 Å, 3 Ca at 3.00 Å and 3 Sr at 3.05 Å, where P had 1 P at 2.26 Å, 3 Ca at 2.93 Å and 3 Sr at 3.10 Å. At a charge of −1, it has 3 Ca at 2.97 Å, 3 Sr at 2.97 Å and 2 P at 3.03 to 3.24 Å, where P had 1 P at 2.26 Å, 3 Ca at 2.93 Å and 3 Sr at 3.10 Å, and lies 0.4 Å off the site.", "The remaining notes are on the crystal's structure and ground state.", "At its size, the gap in r²SCAN+rVV10 is typically 20 to 40% too narrow, by our tests, and can be under half the real one."], "on_the_method": {"known_error": "Twenty donors' levels were 0.13 eV from measured ones on average, but the eight deeper than 0.1 eV were 0.3 off and the worst 1.2."}}, "run_times": {"this_property": ["Our DFT code, r²SCAN single point, 2 runs (12 atoms): 8 s (36 k-points) and 18 s (175 k-points) on 4 vCPUs (AMD EPYC).", "Our DFT code, r²SCAN single point with band energies (12 atoms, 96 k-points, bands at 65 k-points): 12 s on 16 vCPUs (AMD EPYC).", "Our DFT code, r²SCAN single point with band energies, 2 runs (12 atoms, 96 k-points): 12 s (bands at 6 k-points) and 19 s (bands at 22 k-points) on 4 vCPUs (AMD EPYC).", "Our DFT code, HSE06 single point with band energies (12 atoms, 80 k-points, bands at 6 k-points): 1.9 min on 16 vCPUs (Intel Xeon).", "Our DFT code, r²SCAN single point with band energies (12 atoms, 80 k-points, bands at 4 k-points): 12 s on 4 vCPUs (Intel Xeon).", "Our DFT code, r²SCAN DFPT Γ-point phonons, permittivity and Born charges with their ground state (12 atoms, 96 k-points, further k-points of its own for the field's response): 1.7 min on 16 vCPUs (Intel Xeon).", "pydefect, finite-size charge corrections, 24 runs: 2 to 4 s each on 4 vCPUs, summing to 62 s.", "Its runs, timed or not, include those on the perfect crystal, and the semilocal search for the defect's structures."]}}